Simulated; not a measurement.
{"formula": "NiPtSn", "space_group": "P2_1/m", "property": "plasma frequency and Fermi velocity", "method": {"name": "r²SCAN", "program": "The DFT code and BoltzTraP2 26.3.1", "known_error": "In our tests on 28 metals, its plasma frequencies missed the measured ones by 13% in the median and were mostly too high, most of all in the magnets Fe and FeSn, at 1.7 and 2.6 times the measured."}, "notes": ["BoltzTraP2 interpolated the bands from 4600 irreducible k-points. The sums over the Fermi surface are at 300 K, without spin–orbit coupling. The plasma frequency is Drude's, unscreened. All electrons are taken to have one mean free path λ, which isn't calculated. Correlations that make electrons heavier are left out.", "These are the figures of the magnetic order that is given, and can change much with that order."], "caution": "The crystal's structure or ground state is in some doubt; see the notes after the results.", "structure": {"cell": {"a": 4.014, "b": 3.818, "c": 6.221, "beta": 100.83}, "sites": [["Ni", "2e", 0.2452, 0.25, 0.4935], ["Pt", "2e", 0.8333, 0.25, 0.8278], ["Sn", "2e", 0.6693, 0.25, 0.2251]], "relaxed_in": "r²SCAN", "starting_structure": "a calculated one from the Alexandria database"}, "values": {"plasma_frequency_eV": 4.39, "rms_fermi_velocity_1e5_m_per_s": 4.54, "resistivity_times_mean_free_path_1e-16_ohm_m2": 12.7, "lowest_plasma_frequency_eV": 4.13, "highest_plasma_frequency_eV": 4.75, "resistivity_times_mean_free_path_along_best_axis_1e-16_ohm_m2": 11.6, "resistivity_times_mean_free_path_along_worst_axis_1e-16_ohm_m2": 13.9, "spin_polarisation_of_current_percent": 14}, "ground_state": {"method": "r²SCAN", "program": "dft", "energy_above_hull_meV_per_atom": 108, "magnetic_order": "ferromagnetic", "kind_of_order_is_decided_in_this_method": false}, "notes_on_the_results": {"notes": ["The plasma frequency is 4.75 eV at 5° from [10−1], 4.26 at 20° from [101] and 4.13 along b, with a root mean square of 4.39.", "The resistivity times λ is 11.6 × 10⁻¹⁶ Ω m² at 22° from [10−1], 12.8 along b and 13.9 at 3° from [101], with a harmonic mean of 12.7.", "The mean plasma frequency is 3.31 eV for the majority spin and 2.88 eV for the minority spin, which add in squares. In these sums the two spins have 0.25 and 0.31 states per eV and atom, with root-mean-square velocities of 5.11 and 4.02 × 10⁵ m/s. With one relaxation time, the current's spin polarisation is 14%, in favour of the majority spin.", "The remaining notes are on the crystal's structure and ground state.", "The magnetic order is undecided, since a rougher run with opposed spins, which are slight within the atomic spheres, ended near or below parallel spins and wasn't followed up. DFT often gives a metal weak moments that the real one lacks, so this one's may not be real."]}, "run_times": {"this_property": ["r²SCAN single point with band energies, 13 runs (6 atoms, 910 k-points, spin-polarised): from 22 s (bands at 220 k-points) to 36 s (bands at 767 k-points) on 16 vCPUs (AMD EPYC), summing to 6.1 min.", "BoltzTraP2, band interpolation and Boltzmann transport, 3 runs (6 atoms, 8 bands): from 11 s (220 irreducible k-points) to 25 s (1,612 irreducible k-points) on 4 vCPUs (AMD EPYC), summing to 52 s.", "BoltzTraP2, band interpolation and Boltzmann transport (6 atoms, 8 bands, 4,600 irreducible k-points): 55 s on 32 vCPUs (Intel Xeon).", "Together these used 2.2 vCPU-hours."]}}